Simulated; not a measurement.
{"formula": "InAlS2", "space_group": "C2/m", "property": "band gap", "method": {"name": "HSE06, without phonons or spin–orbit coupling, but for the values that name the coupling", "program": "dft", "known_error": "In our tests on 150 semiconductors to which it gave 1 to 4 eV, HSE06 missed the measured gap by 0.3 eV on average, and was up to about 1 eV too narrow in ionic ones."}, "notes": ["HSE06's band edges were sought on its k-mesh, at points where the ground state's bands lie at or near their edges, and where its own levels pointed to a narrower gap. So a place that symmetry doesn't fix is usually taken from those bands, and is only rough.", "Coordinates of k are in the reciprocal axes of the conventional cell."], "structure": {"cell": {"a": 6.123, "b": 12.305, "c": 5.89, "beta": 119.08}, "sites": [["In", "4g", 0, 0.1948, 0], ["Al", "4i", 0.4801, 0, 0.736], ["S", "4h", 0, 0.3599, 0.5], ["S", "4i", 0.1812, 0, 0.8548]], "relaxed_in": "r²SCAN+rVV10", "starting_structure": "a calculated one from the Alexandria database"}, "values": {"band_gap_eV": 1.03, "gap_type": "indirect", "valence_top_at": "zone-boundary point k = (0, 0, 0.5)", "conduction_bottom_at": "zone-boundary point k = (0, 1, 0.5)", "least_direct_gap_eV": 1.55, "least_direct_gap_at": "near k = (0, 0.83, 0.5)", "band_gap_with_spin_orbit_eV": 1.01}, "ground_state": {"method": "r²SCAN+rVV10", "program": "dft", "energy_above_hull_meV_per_atom": 78, "band_gap_eV": 0.76, "magnetic_order": "none"}, "notes_on_the_results": {"notes": ["The gap with spin–orbit coupling is HSE06's, less the 0.02 eV that the coupling takes from the gap in r²SCAN on this structure.", "The remaining notes are on the crystal's structure and ground state.", "The crystal's relaxation began in space group P-1 with 8 atoms in the primitive cell, and ended within 0.03 Å of the higher symmetry of space group C2/m.", "The crystal lies 78 meV per atom above another structure of this formula, one from OQMD in space group I4/mcm."]}, "run_times": {"this_property": ["HSE06 single point with band energies (8 atoms, 100 k-points, bands at 3 k-points): 17 s on 16 vCPUs (AMD EPYC).", "r²SCAN single point (8 atoms, 4×4×4 k-mesh): 7 s on 4 vCPUs (AMD EPYC).", "r²SCAN single point (8 atoms, 216 k-points): 7 s on 16 vCPUs (AMD EPYC).", "r²SCAN single point with band energies, 2 runs (8 atoms, 150 k-points): 8 s (bands at 83 k-points) and 11 s (bands at 380 k-points) on 16 vCPUs (AMD EPYC).", "r²SCAN single point with band energies (8 atoms, 150 k-points, bands at 34 k-points): 15 s on 4 vCPUs (AMD EPYC).", "r²SCAN+SOC single point with band energies (8 atoms, 100 k-points, with a search for the band edges over many further k-points): 12 s on 16 vCPUs (Intel Xeon).", "Together these used 16 vCPU-minutes.", "Of these, the runs added for a study of the band edges with spin–orbit coupling (methods run: r²SCAN, r²SCAN+SOC) used 12 vCPU-minutes.", "A calculation may also rest on runs that weren't added for it."]}}